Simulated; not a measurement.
{"formula": "Ce2Tc2Si2C", "space_group": "C2/m", "property": "orbital make-up of the electronic states", "method": {"name": "r²SCAN, with Löwdin's projections of the states", "program": "our DFT code", "known_error": "In our tests on 61 crystals, our DFT code and VASP agreed within 0.05 eV on a centre and 1 point on a share nine times in ten, but another choice of orbitals often changes a share by 10 to 60% of itself, and typically moves a centre by 0.1 eV, or by 0.3 for an early metal's d and 0.7 for a metal's p."}, "notes": ["Our DFT code projects the states on free atoms' orbitals, made orthogonal by Löwdin's method, and our own script averages over energy, so counts and shares are approximate.", "A shell's centre is the mean energy of the middle 80% of its filled states, over all its element's atoms, and its marks are the means around their 10% and 90% points. Its count includes its share of the bonds, so a formally empty shell has one too.", "Energies are from the Fermi level, and states are counted down to −12 eV, or −17 for Ce 5d, Si 3p and C 2p. A shell may have gaps between its marks, so its centre is a mean and needn't be a level. Weight in a distant band can pull a mark far out, and the centre too.", "Densities of states are of both spins, and are converged to about 5%, except beside narrow peaks and in dips. Those at the Fermi level are averaged over about 0.1 eV, so beside a steep edge they take in its tail.", "The rest of the states lies in shells that aren't named, such as most elements' outer s, or in no orbital, as between the atoms. Most metals' empty p shells aren't projected on, so their neighbours' counts and shares take in part of that weight.", "The d shell of Ce is wide enough to take in part of the neighbours' states, so its weight in the filled states and at the Fermi level can be too high.", "These states are calculated without spin–orbit coupling, which would split Ce 4f.", "The remaining notes are on the crystal's structure and ground state.", "r²SCAN leaves the 4f electron of trivalent Ce at the Fermi level, which can make an insulator a metal. A partly filled 4f shell has several states in r²SCAN, and a calculation can end in one that is up to 0.1 eV per atom above the lowest.", "r²SCAN can give a metal moments that are too large, or that the real one lacks, and can choose the wrong order."], "caution": "The crystal's structure or ground state is in some doubt; see the notes after the results.", "structure": {"cell": {"a": 11.247, "b": 4.168, "c": 7.177, "beta": 130.04}, "sites": [["Ce", "4i", 0.4365, 0, 0.7046], ["Tc", "4i", 0.2028, 0, 0.0936], ["Si", "4i", 0.1598, 0, 0.7151], ["C", "2a", 0, 0, 0]], "relaxed_in": "r²SCAN", "starting_structure": "a calculated one, made by putting other elements into a structure from the Materials Project or the Crystallography Open Database and relaxing it with the learned potential PET-OMat"}, "values": {"filled_shells": {"Ce 5d": {"electrons_per_atom": 2.2, "centre_eV": -2.48, "lower_mark_eV": null, "upper_mark_eV": -0.4}, "Ce 4f": {"electrons_per_atom": 1.1, "centre_eV": -0.4, "lower_mark_eV": -2.1, "upper_mark_eV": -0.1}, "Tc 4d": {"electrons_per_atom": 6.1, "centre_eV": -2.53, "lower_mark_eV": -5.3, "upper_mark_eV": -0.6}, "Si 3p": {"electrons_per_atom": 2.8, "centre_eV": -2.84, "lower_mark_eV": -4.7, "upper_mark_eV": -1.1}, "C 2p": {"electrons_per_atom": 3.0, "centre_eV": -3.71, "lower_mark_eV": -4.7, "upper_mark_eV": -1.7}}, "states_at_the_fermi_level_per_eV_per_atom": 0.77, "mean_states_per_eV_per_atom_in_ranges_from_the_fermi_level": {"−1.5 to 0 eV": 0.82, "−0.3 to 0 eV": 1.12, "0 to 0.3 eV": 0.73, "0 to 1.5 eV": 2.1}, "shares_at_the_fermi_level_percent": {"Ce 4f": 45, "Tc 4d": 23, "Ce 5d": 19, "Si 3p": 6, "C 2p": 1, "the rest": 5}, "states_at_the_fermi_level_per_eV_per_atom_of_its_element": {"Ce 5d": 0.51, "Ce 4f": 1.21, "Tc 4d": 0.62, "Si 3p": 0.16, "C 2p": 0.069}}, "ground_state": {"method": "r²SCAN", "program": "our DFT code", "energy_above_hull_meV_per_atom": 0, "magnetic_order": "antiferromagnetic", "kind_of_order_is_decided_in_this_method": false}, "notes_on_the_results": {"notes": ["Part of Ce 5d lies far down, among the s bands, which pull its lower mark down to −7.5 eV, so that isn't given as a value.", "Within 1.5 eV of the Fermi level the density of states, per eV and atom and averaged over about 0.1 eV, is highest (5.64) at +1.40 eV. Within 1.5 eV of the Fermi level it is lowest (0.53) at −1.40 eV.", "The remaining notes are on the crystal's structure and ground state.", "The magnetic order is undecided, since the lowest states are too close to rank with confidence."]}, "run_times": {"this_property": ["Our DFT code, r²SCAN single point with density of states (14 atoms, 324 k-points, 1,734-point k-mesh for the density of states, spin-polarised): 4.0 min on 16 vCPUs (Intel Xeon)."]}}